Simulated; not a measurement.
{"formula": "Sc5GeS4", "space_group": "I4/m", "property": "barrier to an atom's migration", "of": {"atom": "S", "mechanism": "interstitial", "path": "the easiest"}, "method": {"name": "r²SCAN in a supercell, on paths from nudged elastic bands in the learned potential PET-MAD", "program": "The DFT code, with UPET 0.3.1 and ASE 3.30 for the paths", "known_error": ""}, "notes": ["The barrier is the least energy, above the lowest form of one isolated interstitial, at which the hops that were found join into an endless path. The energy to make the interstitial, its binding to other defects, and zero-point motion are left out.", "The supercell has 80 atoms and repeats every 11.8 Å, with the crystal's lattice held. The interstitial is neutral, since the crystal is a metal.", "The potential's own figures, the hops' lengths and the size corrections come from structures that the learned potential PET-MAD relaxed and DFT didn't. The potential was trained on r²SCAN.", "Each energy has its own size correction, for the strain between the defect and its periodic copies, which the potential finds in a cell of 320 atoms.", "The search follows a limited number of forms and hops, and can miss a lower path.", "Fixed settings of the search for hops, unless a run says otherwise: BFGS relaxes the defect's forms to 0.015 eV/Å or for 150 steps, whichever comes first. Each hop is first relaxed halfway along, in up to 5 of the roomiest ways past the atoms in between. Only hops that may bear on a barrier, and a few more, get a band, by one of those ways. Another way gets one only if its middle lies below that band's top, so a lower way can be missed. A band starts with 5 to 9 images between its ends, and has springs of 1 eV/Å² and the improved tangent. FIRE moves it to 0.3 eV/Å or for 25 steps, and then, with its top image climbing and looser limits for the others, to 0.04 eV/Å or for 80 steps. A band that passes a resting place is split there. A top image that hasn't settled is then moved on its own, by BFGS. A hop is given up if its ends relax to other places, if over 0.12 eV/Å is left on its top image, or if an atom jumps over 2.2 Å between images. In a larger cell BFGS relaxes each form and saddle to 0.01 eV/Å or for 110 steps, with a saddle kept from moving along its unstable mode, or along its band if none is found. It counts as lost there if its fastest atom's distance to one of its 4 nearest neighbours changes by over 0.3 Å. Any band still running 120 minutes into the search is stopped, and so is any relaxation at 180 minutes.", "Fixed settings of the denser bands in PET-MAD: up to 12 hops that still have no saddle, and may decide the easiest path or the barrier that was asked for, get such bands from two starts, and keep the lower. Those have 7 to 35 images between their ends, whatever number the run has set, and springs of 5 eV/Å². FIRE moves them whole for up to 250 steps, and only then do their top images climb, by BFGS. They are given up 220 minutes into the search, and in this potential the search's other two limits on time are 180 minutes longer than usual.", "Fixed settings of DFT's correction of a hop: it takes up to 10 quasi-Newton steps, which start from the potential's force constants and move no atom over 0.2 Å. They end once the next is predicted to change the energy by under 0.02 eV, or 0.06 after the last that is allowed, and that change is added. A saddle whose first forces reach 0.15 eV/Å (rms) is also tested by a step off it, if any step is left."], "caution": "Some of these results are doubtful; see the notes after them.", "values": {"barrier_eV": 0.5, "path_crosses_the_crystal": "in all three directions", "hops_calculated_in_DFT": [{"between": "form A and form D", "atoms_move_by_Å": [1.56, 1.37], "saddle_above_the_lowest_form_eV": 0.5}], "energy_above_the_lowest_form_eV": {"form B": 0.0, "form D": 0.05, "form A": 0.05}, "neighbours_of_the_atom_that_moves_farthest": {"at_the_limiting_saddle": "3 Sc at 2.38 to 2.44 Å and 1 S at 2.34 Å", "nearest_other_atom_there": "S at 2.87 Å", "nearest_Sc_there_had_they_not_moved": "2.07 to 2.36 Å"}, "size_correction_in_the_barrier_eV": -0.03, "by_the_learned_potential_alone": {"barrier_eV": 0.36, "energies_along_the_limiting_hop_without_size_correction_eV": [0.01, 0.11, 0.33, 0.41, 0.34, 0.26, 0.21], "limiting_hop_bows_by_Å": 0.2}}, "structure": {"cell": {"a": 8.351, "c": 5.269}, "sites": [["Sc", "2a", 0, 0, 0], ["Sc", "8h", 0.2007, 0.4003, 0], ["Ge", "2b", 0, 0, 0.5], ["S", "8h", 0.0998, 0.6986, 0]], "relaxed_in": "r²SCAN", "starting_structure": "a calculated one from the Alexandria database"}, "ground_state": {"method": "r²SCAN", "program": "dft", "energy_above_hull_meV_per_atom": 5, "magnetic_order": "none"}, "notes_on_the_results": {"notes": ["As the potential relaxes it, without DFT, the interstitial can rest in several forms. Form A is a pair of S atoms 2.32 Å apart, in place of one on a site of S. Form B, which is 0.07 eV higher, is at (0.41, 0.34, 0.22), with 1 Ge at 2.22 Å and 4 Sc at 2.39 to 2.53 Å. Form C, which is 0.15 eV higher, is a pair of S atoms 2.33 Å apart, in place of one on a site of S. Form D, which is 0.13 eV higher, is at (0.00, 0.50, 0.25), with 4 Sc at 2.41 Å and 4 S at 2.70 Å.", "The potential's figures are counted from its own lowest form, which it puts 0.09 eV below the one that is lowest in r²SCAN.", "The path also needs 2 other kinds of hop, with lower saddles, which this calculation left to the potential. The path that was followed crosses the crystal in the ab plane. With other hops, which only the potential followed here and puts no higher than the limiting one, a path crosses the crystal in all three directions.", "On the potential's interstitial and saddle, r²SCAN found forces of 0.10 eV/Å (rms). Relaxing them in r²SCAN moved atoms by up to 0.17 Å. That took 1 step for the interstitial and 3 steps for the saddle.", "Of 10 candidate hops, the potential has a finished band for 9. The search dropped 1 of the 10 beforehand, for lying over about 5 eV halfway or for sliding to another resting place. With no correction for the cell's size, it has the limiting hop's top at 0.41 eV. The lowest hops that this calculation left to the potential are one from form B to form A, in which 2 atoms move together, by 1.25 and 0.94 Å, with its top at 0.14 eV; one from form B to form A, in which 2 atoms move together, by 1.44 and 0.94 Å, at 0.21 eV; one from form B to form C, in which 2 atoms move together, by 1.39 and 0.92 Å, at 0.29 eV.", "Joining hops into one network in all three directions takes 0.50 eV, by a calculation that rests partly on structures which only the potential relaxed.", "In the supercell the potential has 0.41 eV for the saddle that limits its own easiest path, and on the same structures, with no atom moved, a second potential, PET-OMat, has 0.41 eV."]}, "run_times": {"this_property": ["The learned potential PET-MAD, relaxations and nudged elastic bands for an interstitial's hops, then single points of the smaller cell in PET-OMat (81 atoms, at least 9 paths, minima and saddles relaxed again with 321 atoms): 66 min on 16 vCPUs (AMD EPYC).", "The learned potential PET-MAD, finite-difference Hessian to precondition DFT's steps, 4 runs (81 atoms): 77 to 99 s each on 4 vCPUs (AMD EPYC), summing to 5.8 min.", "r²SCAN single point, 10 runs (81 atoms, 36 k-points): 53 s to 2.2 min each on 16 vCPUs (AMD EPYC), summing to 18 min.", "Together these used 23 vCPU-hours."]}}